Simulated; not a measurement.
{"molecule": "SeCl(OSiMe3)", "what": "The cross section and rate for the ionisation of chloro(trimethylsiloxo)selenium by electrons, with its polarisability, in the gas", "formula": "C3H9ClOSeSi", "ligands": {"OSiMe3": "trimethylsiloxo"}, "about": "Each species is calculated as one molecule in vacuum, in its lowest form found. Molecules are chosen to fill series, and some have never been made.", "series": ["The ions of MCl(OSiMe3), in the gas", "The ions of Se(OSiMe3)X, in the gas", "The ions of SeClX, in the gas"], "method": {"structure": "The lowest form found of the neutral, a singlet, from starts that the learned potential OrbMol-v2 proposed. It was relaxed in ωB97X-D3(BJ), in PySCF.", "cross_section": "The binary-encounter-Bethe (BEB) model of Kim and Rudd (Phys. Rev. A 50, 3954), a formula with no fitted constant, on the binding and kinetic energies of Hartree–Fock orbitals from PySCF 2.15.1. Those are in def2-TZVP. The level with the largest share (94%) of the orbital that ωB97X-D3(BJ)'s ion lacks is moved to ωB97M-V's vertical ionisation energy, as is any that lies above that, and the others keep Hartree–Fock's energies, which are often too deep. The rates depend strongly on those levels, so they're rougher than the peak. It's the total over all the ions that a collision gives, but leaves out excitation followed by autoionisation. Orbitals of like energies are listed together. Atoms beyond Ne have that basis uncontracted, and SBKJC core potentials, after Huo and Kim (Chem. Phys. Lett. 319, 576). Ionisation from those cores is left out.", "on_G₀W₀'s_levels": "The same sum, on ωB97X-D3(BJ)'s orbitals in that basis, with their binding energies from PySCF's G₀W₀ (density-fitted, by analytic continuation), and with no level moved. Each estimates a band of the photoelectron spectrum, without spin–orbit coupling, though beyond about 20 eV a real band often breaks up into satellites. Levels that DFT puts deeper than 40 eV only keep DFT's energies, and are marked so. A level's make-up is Löwdin's, in the free atoms' orbitals.", "dipole_and_polarisability": "ωB97M-V without its VV10 term, in PySCF, with all electrons in x2c-TZVPPall and diffuse functions. The polarisability is the electronic part alone, from the dipole in small static fields."}, "checks_against_measurements": ["On 13 measured peak cross sections of main-group molecules (etchants, CO2 and halides of Si, Ga, Ge and Sn), BEB on Hartree–Fock's levels is off by a mean of 1.54 Å² (20.6%), and it misses the limits that were set beforehand (20% in values, 50% in their differences, and 85% of those with the right sign). Its mean signed error is -9.8%, and its largest is 3.71 Å². Its differences between related molecules are 38% off, and 10 of the 11 that are clearly not zero have the right sign. On those 13, BEB on G₀W₀'s levels is off by 22.7%, and misses the limits too. On 7 more (alcohols, oxides of nitrogen and C2H2), which are too few to judge, the two are off by 12.5% and 20.6%, or 16.1% and 19.5% with a rough value for SiMe4.", "The rates, and the cross sections away from the peak, aren't checked.", "On 240 measured photoelectron bands up to 20 eV, of 50 small closed-shell molecules with no metal (matched in order), G₀W₀ is off by a mean of 0.24 eV (1.6%) and at most 1.0 eV, which passes the limit of 3% that was set beforehand. On 58 measured first bands of closed shells, many with heavy atoms, G₀W₀ is off by a mean of 0.15 eV (1.3%) and at most 0.5 eV, which passes the limit of 3% that was set beforehand. Radicals' aren't checked.", "On 16 measured polarisabilities (of hydrides, halides, three metallocenes and OsO4), ωB97M-V is off by a mean of 0.31 Å³ (3.6%), which passes the limit of 6% that was set beforehand, as do its trends. It had no case like this one, so this counts as unchecked."], "vertical_ionisation_energy_eV": {"ωB97M-V": 8.65, "PBE0-D3(BJ)": 8.5, "r²SCAN-D4": 8.37, "B2GP-PLYP-D3(BJ)": 8.57, "CCSD(T)": 8.67}, "Hartree–Fock_orbitals_[binding_eV,kinetic_eV,electrons]": [[9.3, 24.1, 2, "moved to the ionisation energy"], [11.8, 32.8, 4], [12.6, 25.9, 2], [13.1, 32.2, 2], [13.3, 24.7, 2], [14.6, 29.8, 6], [14.8, 26.9, 2], [15.3, 25.6, 4], [16.0, 24.7, 2], [16.3, 36.2, 4], [18.5, 36.3, 2], [24.1, 24.6, 2], [25.3, 32.9, 4], [26.5, 28.7, 2], [30.3, 15.4, 2], [36.8, 66.1, 2], [304.9, 435.9, 6], [560.0, 794.5, 2]], "BEB_cross_section_Å²": {"10 eV": 0.302, "12 eV": 0.778, "15 eV": 2.38, "20 eV": 6.86, "30 eV": 13.2, "50 eV": 18.5, "70 eV": 19.5, "100 eV": 18.9, "200 eV": 14.8, "500 eV": 8.6, "1000 eV": 5.18}, "its_peak": {"eV": 72, "Å²": 19.5}, "BEB_rate_coefficient_for_Maxwellian_electrons_m³_per_s": {"kT = 2 eV": {"value": 5e-16, "with_the_methods'_highest_and_lowest_ionisation_energies": [5e-16, 5.7e-16]}, "kT = 3 eV": {"value": 3.8e-15, "with_the_methods'_highest_and_lowest_ionisation_energies": [3.8e-15, 4.1e-15]}, "kT = 5 eV": {"value": 2.5e-14, "with_the_methods'_highest_and_lowest_ionisation_energies": [2.5e-14, 2.6e-14]}, "kT = 10 eV": {"value": 1.3e-13, "with_the_methods'_highest_and_lowest_ionisation_energies": [1.3e-13, 1.3e-13]}}, "on_G₀W₀'s_levels": {"G₀W₀_levels_[binding_eV,kinetic_eV,electrons,make-up]": [[8.8, 26.1, 2, "71% Se 4p"], [10.8, 38.5, 2, "53% C 2p, 22% O 2p"], [11.1, 32.7, 2, "59% C 2p"], [11.8, 26.6, 2, "80% Cl 3p"], [12.1, 36.7, 2, "30% O 2p, 25% Cl 3p"], [12.3, 27.8, 2, "72% Cl 3p"], [13.4, 35.2, 2, "37% C 2p, 26% O 2p"], [13.8, 27.9, 6, "51% C 2p, 32% H 1s"], [14.4, 26.0, 4, "54% C 2p, 30% H 1s"], [14.9, 25.2, 2, "49% C 2p, 23% H 1s"], [14.9, 31.7, 4, "29% O 2p, 24% C 2p"], [16.7, 34.2, 2, "35% O 2p"], [21.4, 27.2, 2, "44% Se 4s"], [22.3, 33.3, 4, "48% C 2s, 34% H 1s"], [23.2, 28.2, 2, "45% C 2s, 30% H 1s"], [25.7, 17.0, 2, "72% Cl 3s"], [30.9, 63.6, 2, "67% O 2s"], [279.0, 435.5, 6, "99% C 1s", "DFT's"], [523.5, 793.9, 2, "100% O 1s", "DFT's"]], "BEB_cross_section_Å²": {"10 eV": 0.259, "12 eV": 0.898, "15 eV": 3.18, "20 eV": 8.41, "30 eV": 15.5, "50 eV": 21.0, "70 eV": 21.9, "100 eV": 21.1, "200 eV": 16.4, "500 eV": 9.43, "1000 eV": 5.67}, "its_peak": {"eV": 70, "Å²": 21.9}, "BEB_rate_coefficient_for_Maxwellian_electrons_m³_per_s": {"kT = 2 eV": 5.8e-16, "kT = 3 eV": 4.6e-15, "kT = 5 eV": 3e-14, "kT = 10 eV": 1.6e-13}, "agreement": "Its first level, at 8.75 eV, is 1% above ωB97M-V's vertical ionisation energy. Its peak is 12% above that on Hartree–Fock's levels, and its rate at kT = 3 eV is 22% above theirs."}, "in_ωB97M-V": {"dipole_moment_D": 2.12, "mean_polarisability_Å³": 16.0}, "atoms_in_ωB97X-D3(BJ)_Å": "Se 0.000 0.000 0.000; Cl 1.410 0.805 1.421; C 2.537 1.733 -1.842; Si 0.760 1.630 -2.382; C 0.163 3.234 -3.111; C 0.511 0.208 -3.562; O -0.241 1.400 -1.035; H 2.872 0.795 -1.375; H 2.687 2.547 -1.116; H 3.181 1.928 -2.715; H 0.738 3.485 -4.017; H 0.280 4.059 -2.391; H -0.901 3.169 -3.387; H 0.824 -0.746 -3.110; H 1.110 0.359 -4.475; H -0.545 0.120 -3.861", "run_times": ["ωB97X-D3(BJ) relaxations of a neutral species, with its vibrations, and its single points in four functionals and with spin–orbit coupling, and its ions at that structure, its Hartree–Fock orbitals and its dipole in small fields, in PySCF (16 atoms): 903 s on 8 vCPUs (AMD EPYC).", "ωB97X-D3(BJ) single points of a neutral and its cation, with the neutral's Hartree–Fock orbitals and G0W0 levels, in PySCF (16 atoms): 143 s on 8 vCPUs (AMD EPYC)."]}